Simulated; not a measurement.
{"formula": "Sb2Se3", "space_group": "Fdd2", "property": "Pockels effect", "method": {"name": "r²SCAN perturbation theory for χ⁽²⁾, the Raman tensors and the Born charges, and r²SCAN+rVV10 finite displacements for the vibrations at Γ, in a clamped cell at 0 K and at low optical frequency", "program": "The DFT code, with our own scripts for combining those by Veithen, Gonze and Ghosez's formula", "known_error": "The error of these figures isn't known, since our tests against measurement counted no such run."}, "notes": ["If spin–orbit coupling, which this response leaves out, makes the real gap narrower than r²SCAN's is without it, the electrons' response is probably larger, and if it closes or inverts the gap these values don't hold.", "The remaining notes are on the crystal's structure and ground state.", "The ground state's two gaps alone don't show whether spin–orbit coupling has inverted the bands.", "With spin–orbit coupling a gap in r²SCAN+rVV10 is usually too narrow, unless the bands are inverted, so it needn't be nearer the real one than the gap without."], "caution": "The crystal's structure or ground state is in some doubt; see the notes after the results.", "values": {"largest_r_pm_per_V": null, "largest_n3r_pm_per_V": null, "largest_n3r_over_the_permittivity_along_the_field_pm_per_V": null}, "structure": {"cell": {"a": 12.58, "b": 13.102, "c": 6.902}, "sites": [["Sb", "16b", 0.1213, 0.1967, 0], ["Se", "8a", 0, 0, 0.0743], ["Se", "16b", 0.0502, 0.1352, 0.6148]], "relaxed_in": "r²SCAN+rVV10", "starting_structure": "a calculated one from the Alexandria database"}, "ground_state": {"method": "r²SCAN+rVV10", "program": "dft", "energy_above_hull_meV_per_atom": 107, "magnetic_order": "none"}, "notes_on_the_results": {"notes": ["This run failed a check, so its figures are only in these notes, as calculated, and aren't given as values. In r²SCAN+rVV10 the gap is only 0.30 eV, just under our limit of 0.3 eV, below which a response of third order may be far off. In r²SCAN+rVV10 the least direct gap is only 0.30 eV, under our limit of 0.7 eV, below which a response of third order depends strongly on the gap, and may not be converged.", "No r is given. A vibration at Γ is imaginary, at 59i cm⁻¹, so in r²SCAN+rVV10 the crystal would distort, unless zero-point motion or heat holds it. The ions' response is given only at a minimum. That vibration's kinetic energy is 65% Sb and 35% Se. Moving the atoms along the vibration at 59i cm⁻¹ would lower the space group to Cc.", "The electrons' response keeps r²SCAN's own gap, which is about 0.7 eV on its k-mesh, though a mesh can miss the band edges. Their part of r doesn't rest on the vibrations, and in its own best directions reaches 11.1 pm/V. Their refractive index at low frequency is 4.788 for light polarised along a, 6.248 along b and 3.399 along c.", "The remaining notes are on the crystal's structure and ground state.", "The crystal lies 107 meV per atom above another structure of this formula, a measured one (COD 1537807) in space group Pnma, whose strongest bonds, judged by their lengths, form chains.", "In r²SCAN+rVV10, a gap as narrow as this crystal's is often half the real one, or less."]}, "run_times": {"this_property": ["r²SCAN DFPT Raman tensors and χ⁽²⁾ with their ground state (10 atoms, 4×4×4 k-mesh, 6×6×6 k-mesh for the density and further k-points of its own for the field's response): 30 min on 16 vCPUs (AMD EPYC).", "r²SCAN+rVV10 finite-difference Γ-point phonons with their ground state (10 atoms, 160 k-points): 2.6 min on 16 vCPUs (AMD EPYC).", "r²SCAN DFPT permittivity and Born charges with their ground state (10 atoms, 160 k-points, 7×7×7 k-mesh for the density and further k-points of its own for the field's response): 84 s on 16 vCPUs (AMD EPYC).", "Together these used 9.0 vCPU-hours."]}}